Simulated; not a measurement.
{"formula": "ZrNi4As2", "space_group": "P4_2/mnm", "property": "orbital make-up of the electronic states", "method": {"name": "r²SCAN, with Löwdin's projections of the states", "program": "our DFT code", "known_error": "In our tests on 61 crystals, our DFT code and VASP agreed within 0.05 eV on a centre and 1 point on a share nine times in ten, but another choice of orbitals often changes a share by 10 to 60% of itself, and typically moves a centre by 0.1 eV, or by 0.3 for an early metal's d and 0.7 for a metal's p."}, "notes": ["Our DFT code projects the states on free atoms' orbitals, made orthogonal by Löwdin's method, and our own script averages over energy, so counts and shares are approximate.", "A shell's centre is the mean energy of the middle 80% of its filled states, over all its element's atoms, and its marks are the means around their 10% and 90% points. Its count includes its share of the bonds, so a formally empty shell has one too.", "Energies are from the Fermi level, and states are counted down to −12 eV, or −17 for Zr 4d, As 4s and As 4p. A shell may have gaps between its marks, so its centre is a mean and needn't be a level. Weight in a distant band can pull a mark far out, and the centre too.", "Densities of states are of both spins, and are converged to about 5%, except beside narrow peaks and in dips. Those at the Fermi level are averaged over about 0.1 eV, so beside a steep edge they take in its tail.", "The rest of the states lies in shells that aren't named, such as most elements' outer s, or in no orbital, as between the atoms. Most metals' empty p shells aren't projected on, so their neighbours' counts and shares take in part of that weight."], "caution": "The crystal's structure or ground state is in some doubt; see the notes after the results.", "structure": {"cell": {"a": 7.037, "c": 3.719}, "sites": [["Zr", "2a", 0, 0, 0], ["Ni", "8i", 0.1559, 0.5895, 0], ["As", "4f", 0.2829, 0.2829, 0]], "relaxed_in": "r²SCAN", "starting_structure": "a calculated one from the Materials Project"}, "values": {"filled_shells": {"Zr 4d": {"electrons_per_atom": 3.2, "centre_eV": -2.93, "lower_mark_eV": -8.0, "upper_mark_eV": -0.4}, "Ni 3d": {"electrons_per_atom": 8.9, "centre_eV": -2.08, "lower_mark_eV": -4.0, "upper_mark_eV": -0.7}, "As 4s": {"electrons_per_atom": 1.5, "centre_eV": -12.85, "lower_mark_eV": -13.5, "upper_mark_eV": -8.9}, "As 4p": {"electrons_per_atom": 3.8, "centre_eV": -5.21, "lower_mark_eV": -7.1, "upper_mark_eV": -2.0}}, "states_at_the_fermi_level_per_eV_per_atom": 0.74, "mean_states_per_eV_per_atom_in_ranges_from_the_fermi_level": {"−1.5 to 0 eV": 1.31, "−0.3 to 0 eV": 0.78, "0 to 0.3 eV": 0.67, "0 to 1.5 eV": 0.39}, "shares_at_the_fermi_level_percent": {"Ni 3d": 65, "Zr 4d": 18, "As 4p": 11, "As 4s": 1, "the rest": 4}, "states_at_the_fermi_level_per_eV_per_atom_of_its_element": {"Zr 4d": 0.95, "Ni 3d": 0.84, "As 4s": 0.031, "As 4p": 0.28}}, "ground_state": {"method": "r²SCAN", "program": "our DFT code", "energy_above_hull_meV_per_atom": 0, "magnetic_order": "ferromagnetic", "kind_of_order_is_decided_in_this_method": false}, "notes_on_the_results": {"notes": ["Within 1.5 eV of the Fermi level the density of states, per eV and atom and averaged over about 0.1 eV, is highest (1.93) at −1.20 eV. Within 1.5 eV of the Fermi level it is lowest (0.18) at +1.45 eV.", "The remaining notes are on the crystal's structure and ground state.", "The magnetic order is undecided, since the lowest states are too close to rank with confidence. DFT often gives a metal weak moments that the real one lacks, so this one's may not be real."]}, "run_times": {"this_property": ["Our DFT code, r²SCAN single point with density of states (14 atoms, 250 k-points, 1,800-point k-mesh for the density of states, spin-polarised): 64 s on 16 vCPUs (AMD EPYC)."]}}